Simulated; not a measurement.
{"formula": "BePuF5", "space_group": "C2/c", "property": "refractive index and optical absorption", "method": {"name": "r²SCAN by independent particles, moved to HSE06's gap, without excitons, local fields, phonons or spin–orbit coupling", "program": "dft", "known_error": "We have no test on magnets, and in our tests on 54 other crystals with direct gaps over 1.2 eV, it missed the refractive index measured below the gap by 3% on average."}, "notes": ["Spin–orbit coupling, which is left out, splits a partly filled f shell, and may change the gap and this spectrum markedly.", "The onsets share the error of HSE06's gap. We have no test on such magnets, and in our tests on four magnetic dioxides of actinides HSE06 missed the measured gap by 0.3 eV on average.", "Coordinates of k are in the reciprocal axes of the conventional cell.", "The remaining notes are on the crystal's structure and ground state.", "A partly filled 5f shell has several states in r²SCAN, and a calculation can end in one that is up to 0.1 eV per atom above the lowest, with another gap and another ranking of the magnetic orders.", "r²SCAN puts the filled 5f levels of plutonium too high and the empty ones too low, so the real gap may be much wider than r²SCAN's, as it was by 1.5 to 2 eV in our tests of three dioxides.", "With spin–orbit coupling a gap in r²SCAN is usually too narrow, so it needn't be nearer the real one than the gap without.", "r²SCAN can choose the wrong magnetic order, or give one to a crystal that really has none."], "caution": "Some of these results are doubtful; see the notes after them.", "values": {"refractive_index_at_long_wavelengths": 1.42, "electronic_permittivity": 2.02, "refractive_index_at_589_nm": 1.43, "refractive_index_at_589_nm_by_polarisation": {"along b": 1.41, "at 24° from c": 1.42, "at 51° from a": 1.47}, "birefringence_at_long_wavelengths": 0.053, "birefringence_at_589_nm": 0.062, "abbe_number": 55, "onset_of_direct_absorption_at_1_per_μm_eV": 3.87, "onset_above_band_gap_eV": 0.01, "onset_of_direct_absorption_at_10_per_μm_eV": 6.84, "direct_absorption_at_589_nm_per_μm": 0, "efficiency_of_an_ideal_solar_cell_0.5_μm_thick_by_direct_absorption_percent": 0.1}, "structure": {"cell": {"a": 8.729, "b": 7.522, "c": 8.022, "beta": 116.61}, "sites": [["Be", "4e", 0, 0.1504, 0.25], ["Pu", "4c", 0.25, 0.25, 0], ["F", "4e", 0, 0.6736, 0.25], ["F", "8f", 0.0948, 0.2663, 0.1665], ["F", "8f", 0.1323, 0.0299, 0.4052]], "relaxed_in": "r²SCAN", "starting_structure": "a calculated one from the Alexandria database"}, "ground_state": {"method": "r²SCAN", "program": "dft", "energy_above_hull_meV_per_atom": 117, "magnetic_order": "ferromagnetic", "kind_of_order_is_decided_in_this_method": false}, "notes_on_the_results": {"notes": ["Every transition is moved up by 2.69 eV, which makes the least direct gap 3.86 eV, as in HSE06. That is also its band gap.", "The transition across r²SCAN's least direct gap, at the zone-boundary point k = (1, 0, 0), is forbidden or nearly so: its Kane energy 2|p|²/m is under 0.01 eV. No transition at that point up to 3.0 eV higher has a mean Kane energy of 1 eV.", "Some polarisation reaches 1 per μm at 3.86 eV, but from 5.21 to 6.34 eV none does, and only at 6.50 eV do they all. The first polarisation lies at 54° from c and the last at 19° from a, 81° apart. In between, the strongest absorption falls back to 0.00 per μm, at 4.38 eV.", "Up to 11 eV, the mean ε₂, smoothed by 0.1 eV, has peaks of 0.26 at 5.0 eV, 0.73 at 7.2 eV and 0.72 at 7.8 eV.", "The shift exceeds the gap that it corrects, so the strength of the absorption near the edge is uncertain. Where that absorption is strong, the index is uncertain too, even at long wavelengths. In a magnet one shift for all transitions is crude, and those within an ion's own shell, which colour many such crystals, are missing. With Pu, spin–orbit coupling could lower the edge by anything from almost nothing to about 1.2 eV, and no value from this spectrum is corrected for that. If p, d or f levels of Pu form a band edge, spin–orbit coupling mixes them, which can brighten a weak or forbidden transition, though not one that parity forbids, and can shrink the spread between polarisations. r²SCAN misplaces the f levels of Pu, so the transitions from or to them are unreliable.", "A weaker band lies below the main absorption, and the onset at 1 per μm may be either's.", "The remaining notes are on the crystal's structure and ground state.", "The ground state's moments on plutonium are the spins alone, without the orbital moments that spin–orbit coupling brings. The real moments on plutonium, and their order, may be quite different, or they may vanish.", "The magnetic order is undecided, since the lowest states are too close to rank with confidence."]}, "run_times": {"this_property": ["HSE06 single point with band energies, 2 runs (14 atoms, 45 k-points, bands at 6 k-points, spin-polarised): 3.5 min each on 16 vCPUs (Intel Xeon).", "PBEsol+U single point, 2 runs (14 atoms, 12 k-points, spin-polarised): 8 to 20 s each on 4 vCPUs (Intel Xeon).", "PBEsol+U search for the lowest filling of the orbitals (14 atoms, 12 k-points, spin-polarised, light settings): 34 s on 4 vCPUs (Intel Xeon).", "r²SCAN single point with independent-particle optics, 2 runs (14 atoms, 288 k-points, spin-polarised): 77 s (1 k-point for the optics, 44 empty bands) and 12 min (72 empty bands, k·p interpolation between the k-points) on 16 vCPUs (Intel Xeon).", "Together these used 5.6 vCPU-hours."]}}